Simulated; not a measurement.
{"formula": "AgAu(CN)4", "space_group": "P2/c", "property": "orbital make-up of the electronic states", "method": {"name": "r²SCAN, with Löwdin's projections of the states", "program": "our DFT code", "known_error": "In our tests on 61 crystals, our DFT code and VASP agreed within 0.05 eV on a centre and 1 point on a share nine times in ten, but another choice of orbitals often changes a share by 10 to 60% of itself, and typically moves a centre by 0.1 eV, or by 0.3 for an early metal's d and 0.7 for a metal's p."}, "notes": ["Our DFT code projects the states on free atoms' orbitals, made orthogonal by Löwdin's method, and our own script averages over energy, so counts and shares are approximate.", "A shell's centre is the mean energy of the middle 80% of its filled states, over all its element's atoms, and its marks are the means around their 10% and 90% points. Its count includes its share of the bonds, so a formally empty shell has one too.", "What a shell has below the lowest energy that is counted, as in the 2s bands of N, O and F, is left out, so its count can be short.", "Energies are from the valence-band top, and states are counted down to −12 eV. A shell may have gaps between its marks, so its centre is a mean and needn't be a level. Weight in a distant band can pull a mark far out, and the centre too.", "The shares of the highest filled and the lowest empty state are means over any states that are degenerate with them. Those within 0.3 eV can differ, since a flatter band nearby can outweigh that state.", "The rest of the states lies in shells that aren't named, such as most elements' outer s, or in no orbital, as between the atoms. Most metals' empty p shells aren't projected on, so their neighbours' counts and shares take in part of that weight.", "These states are calculated without spin–orbit coupling, which would split Au 5d.", "The remaining notes are on the crystal's structure and ground state.", "The gap in r²SCAN is typically 20 to 30% too narrow, by our tests."], "values": {"filled_shells": {"Ag 4d": {"electrons_per_atom": 9.8, "centre_eV": -1.05, "lower_mark_eV": -4.0, "upper_mark_eV": -0.2}, "Au 5d": {"electrons_per_atom": 9.0, "centre_eV": -5.63, "lower_mark_eV": -9.5, "upper_mark_eV": -2.9}, "C 2p": {"electrons_per_atom": 2.6, "centre_eV": -3.97, "lower_mark_eV": -8.3, "upper_mark_eV": -2.2}, "N 2p": {"electrons_per_atom": 3.6, "centre_eV": -3.5, "lower_mark_eV": -5.9, "upper_mark_eV": -2.1}}, "shares_within_0.3_eV_of_the_valence_band_top_percent": {"Ag 4d": 71, "N 2p": 12, "C 2p": 6, "Au 5d": 1, "the rest": 11}, "shares_within_0.3_eV_of_the_conduction_band_bottom_percent": {"C 2p": 27, "N 2p": 22, "Au 5d": 11, "Ag 4d": 2, "the rest": 38}, "shares_of_the_highest_filled_state_percent": {"Ag 4d": 68, "N 2p": 14, "C 2p": 7, "the rest": 11}, "shares_of_the_lowest_empty_state_percent": {"C 2p": 35, "N 2p": 31, "Au 5d": 4, "Ag 4d": 3, "the rest": 28}}, "structure": {"cell": {"a": 6.072, "b": 5.245, "c": 13.075, "beta": 109.3}, "sites": [["Ag", "2e", 0, 0.2645, 0.25], ["Au", "2b", 0.5, 0.5, 0], ["C", "4g", 0.3043, 0.4578, 0.095], ["C", "4g", 0.3368, 0.2043, 0.9109], ["N", "4g", 0.1916, 0.4282, 0.1498], ["N", "4g", 0.2477, 0.0266, 0.8628]], "relaxed_in": "r²SCAN", "starting_structure": "a calculated one from the Materials Cloud three-dimensional crystals database, as copied in the data set Massive Atomic Diversity"}, "ground_state": {"method": "r²SCAN", "program": "our DFT code", "energy_above_hull_meV_per_atom": 586, "magnetic_order": "none"}, "run_times": {"this_property": ["Our DFT code, r²SCAN single point with density of states (20 atoms, 60 k-points, 495-point k-mesh for the density of states): 28 s on 16 vCPUs (AMD EPYC)."]}}